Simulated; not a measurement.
{"film": "amorphous In–Ga–Zn oxide (In:Ga:Zn = 2:1:3)", "defect": "one added H", "series": "Added H atoms in amorphous In–Ga–Zn oxide (In:Ga:Zn = 2:1:3), from site to site", "method": "Plane-wave PAW DFT in our DFT code, at the one k-point (¼, ¼, ¼) and at the film's own fixed lattice. r²SCAN found the structures, with the middle of a smooth cutoff at 330 eV in the searches and then at 540 eV. HSE06, DD-PBE0 and HISS are single points at those structures, at 510 eV. DD-PBE0 has 1/ε∞ = 0.26 of exact exchange, by the film's calculated ε∞, and HISS is a double range-separated hybrid. An even number of electrons was relaxed without spin, and then tested for a lower magnetic state in r²SCAN, but in the hybrids only at saddles with a narrow gap. \"HSE06, relaxed\" is no single point, but has each structure converged again in HSE06. At each charge DFT relaxed starting structures about the site, and for a full shell that stayed there a learned potential proposed more. The lowest form at the site was taken, which needn't be the lowest in the cell. Where hops were searched, it then settled, step by step, into any lower minimum that it reaches with its electrons kept, either over less than 0.2 eV or, if that minimum is no hop away, by a way no higher than its lowest hop. Values are for the settled form unless they say otherwise. H was searched throughout one sphere, of radius 3.5 Å about an O, so its forms lie at different places. At +1 it's a hydroxyl. At −1 it was searched as H⁻ on metal, and separately as a hydroxyl beside two electrons that metals trap within 4.2 Å of the H, and a level takes the lower of those in each method unless it says otherwise. That second search mostly began by drawing two metals together as the O between them made way. It had no learned potential, hops or settling, so how fast its form arises is unknown, and charge 0 wasn't started from it. A formation energy has the Fermi level at the conduction edge, counts O from ½O₂ and H from ½H₂ at rest, and has Kumagai and Oba's correction for a charge's images. A level (q/q′) is the Fermi level at which those charges tie. Levels are counted from the same method's conduction edge in the perfect cell, with its atoms at rest, so a negative one is in the gap and a positive one in the band. That edge is at Γ, from a 2×2×2 mesh. Electrons that spread over more than a quarter of the atoms are the band's, and give no value. Atoms' shares and charges, lengths and harmonic wavenumbers are r²SCAN's. A free energy adds the ideal gas and three modes for each atom that comes or goes, and no other change in the film's vibrations or edges. To see whether the glass itself had relaxed, each full shell's form was undone, with any missing O put back in the best of up to 25 holes. A form one hop away wasn't, and may include such a gain. It's the end of one of the lowest few hops, and others may end lower. In, Ga and Zn count as bonded to O within 2.65, 2.35 and 2.5 Å, and to H within 2.45, 2.2 and 2.25. A bond to O is broken or made if it passes that by 0.15 Å on both sides. Coordinates are in Å from the O, the vacant site, the H or the middle of two H.", "film's_making": "The film is modelled by 7 cubic, periodic and stoichiometric cells of 162 atoms, with no surface and no hydrogen of their own. A learned potential cooled each from a melt, at 10 K/ps from 1,900 to 700 K, at no pressure. 3 more of this film's cells were dropped for beginning to crystallise. r²SCAN relaxed the cells to zero pressure, though a cube keeps a shear stress of about 1 GPa, and aged them: it put a vacancy (neutral, and +2) or a proton at each O, or a hydride beside each metal atom, relaxed, undid that and relaxed again, and kept any form that was over 0.04 eV lower with no O–O or metal–metal bond. A wider search can still find lower ones. A sputtered or ALD film isn't made so, and its structure may differ.", "known_errors": "At 34 sites r²SCAN's search was repeated with twice the effort and another seed. Of their 60 forms, 49 kept their energy within 0.05 eV. Seven came out lower, by up to 0.4 eV (about 30% of r²SCAN's gap), and four higher, by up to 0.75. Forms in five compositions were relaxed again in cells eight times as large, in r²SCAN at the lower cutoff and with no new search. Some bare vacancies then gave their electrons to the band, and fell by 0.4 to 1.5 eV (30% of r²SCAN's gap or more), so the small cell can hold forms that a film wouldn't. They were all three neutral ones whose filled level lay within 0.3 eV of the conduction edge, three of 13 from there to 0.7, and seven of nine at +1 within 0.6, but none of 13 deeper forms. With electrons kept at the defect, 39 levels moved by 0.05 eV (root mean square; 4% of that gap), and 81 formation energies by 0.06, but 20 others, in which more than five atoms move over 0.5 Å, by 0.18 (15%). At the same structures, 16 r²SCAN levels differed in VASP by 0.04 eV, and 40 formation energies by 0.07 (root mean squares; 3 and 5% of the gap). From each method's conduction edge, 29 levels lay on average 0.57 eV higher in r²SCAN than in the RPA with G₀W₀'s edge, and 0.40 higher in HSE06 (19 and 14% of G₀W₀'s gap). DD-PBE0's and HISS's differed from the RPA's by 2 and 5% of it (root mean squares), though their gaps are 17% wider. Those tests were made before the hydroxyl was searched at −1. With about twice the starts its energy stayed within 0.05 eV at 17 of 24 sites, fell at six, by up to 0.3 eV (about 25% of r²SCAN's gap), and rose at one, by 0.4. A site then also starts from the whole cell's other minima, which lowered about one in eight, by a median of 0.3 eV and up to 1.2. Others may be missed by as much. In cells eight times as large, 20 forms with two electrons trapped beside one H were relaxed again too. Five of the nine whose filled level lay over r²SCAN's conduction edge or within 0.3 eV of it gave them to the band, but none of 11 deeper ones. With their electrons kept, their levels moved by 0.05 eV (root mean square; 3% of r²SCAN's gap). With the hydroxyl, 13 r²SCAN levels differed in VASP by 0.02 eV (2% of the gap), and 11 lay on average 0.57 eV over the RPA's, HSE06's 0.36 over, DD-PBE0's 0.04 under and HISS's 0.06 over (19, 12, 1 and 2% of G₀W₀'s gap). The correction for images puts its whole charge at the H, which by a model of two point charges lowers its level by about 0.02 eV.", "lab_check": "We found no measured thermodynamic level or formation energy of this defect in an amorphous film, so those and their trends with composition are unchecked. r²SCAN and HSE06 make H a shallow donor in crystalline ZnO, In₂O₃ and β-Ga₂O₃, as H or muonium is observed to be, while DD-PBE0 and HISS put its (+1/−1) level 0.3 eV under β-Ga₂O₃'s conduction edge. In dense amorphous InGaZnO₄ each method makes the lowest H⁺ stabler than the lowest H⁻ up to the conduction edge, in all eight cells, and in HSE06 no neutral atom was stable at any of 58 sites, as measured carriers and muons imply. A hydroxyl beside two trapped electrons, which was searched after that check, is stabler than the cell's lowest H⁺ at the edge in one of them in DD-PBE0 and HISS, and in none in r²SCAN or HSE06. With no bar set, H⁻'s filled level there (at the 50 or so sites where it stood out from the valence band) was on average 27% shallower in HSE06 than a measured state that grows with H but may be OH's, and 3 to 6% deeper in HISS and DD-PBE0. Five of hydrogen's harmonic wavenumbers in crystalline ZnO and In₂O₃ were 5.3% from measured ones in r²SCAN (root mean square, with the stretches' anharmonicity taken out), which just misses our bar of 5%. HSE06's gap of amorphous InGaZnO₄ is 21% under measured ones, and DD-PBE0's and HISS's are 8 to 9% over.", "cell": {"atoms": "In24 Ga12 Zn36 O90", "side_Å": 12.71, "film's_density_g/cm³": 6.06}, "site": "cell 5, site 73, an O that was chosen at random, apart from its cell's others", "cell's_gap_eV": {"r²SCAN": 1.19, "HSE06": 2.26, "DD-PBE0": 3.05, "HISS": 3.2, "HSE06, relaxed": 2.31}, "calculated_static_permittivity_in_the_correction": 14.4, "charges": [{"charge": "+1", "starting_structures": "56, of which 20 went to another place or bonding", "hydrogen_is": "a hydroxyl", "hydrogen": [{"nearest_O_Å": 0.964, "next_O_Å": 2.39, "between_those_O_Å": 2.98, "nearest_O's_metals": "In at 2.16 Å (6 O), In at 2.22 Å (5 O), Zn at 2.28 Å (5 O)", "Bader_charge_e": 0.58}], "from_the_chosen_site_Å": 3.41, "film's_change": {"furthest_move": "Zn by 1.57 Å", "move_over_0.5_Å": "1 Zn and 1 O", "bonds_broken": "1 Zn–O", "bonds_made": "1 Zn–O"}, "atoms_within_3.5_Å_xyz": "H 0.00 0.00 0.00; O -0.83 -0.12 0.47; O -0.05 0.50 -2.34; In -1.66 1.76 1.16; In -0.61 -1.14 2.43; Zn 1.85 0.52 -2.01; Zn -2.03 -1.92 -0.27; O 1.16 -1.90 1.72; O 0.40 2.68 0.99; O -0.71 -2.37 -1.66; O 2.47 1.68 -0.57; Ga -1.20 -0.90 -2.66; Zn 2.16 1.78 1.37; O 2.18 -1.38 -1.81; Ga -1.02 2.04 -2.30; O -2.75 -0.61 -1.65; O 1.64 0.59 2.80; O -2.20 2.31 -0.90; O -1.25 0.78 3.11", "H's_wavenumbers_cm⁻¹": [3773, 760, 552], "formation_energy_eV": {"r²SCAN": -0.93, "HSE06": -0.72, "DD-PBE0": -0.39, "HISS": -0.46, "HSE06, relaxed": -0.71}, "of_which_the_images'_correction_in_r²SCAN_eV": 0.08}, {"charge": "0", "searched_without": "any start from the hydroxyl beside trapped electrons, which with one electron may be a form too, and the lowest", "starting_structures": "2, of which 2 gave electrons to the conduction band", "no_form": "r²SCAN found none here, and the hybrids weren't tried."}, {"charge": "−1", "searched_as": "H⁻ on metal", "starting_structures": "45, of which 9 went to another place or bonding and 10 gave electrons to the conduction band", "hydrogen_is": "H on metal", "hydrogen": [{"nearest_O_Å": 2.348, "its_metals": "Zn at 1.87 Å (4 O), In at 1.88 Å (5 O), Zn at 2.08 Å (4 O), Zn at 2.17 Å (4 O)", "Bader_charge_e": -0.47}], "from_the_chosen_site_Å": 3.29, "film's_change": {"furthest_move": "O by 0.84 Å", "move_over_0.5_Å": "2 O", "bonds_broken": "1 In–O and 1 Zn–O", "bonds_made": "3 In–O"}, "atoms_within_3.5_Å_xyz": "H 0.00 0.00 0.00; Zn 0.83 -1.05 -1.30; In -0.62 -1.29 1.22; Zn 0.55 1.67 1.12; Zn -1.59 1.13 -0.95; O -0.91 -0.28 -2.15; O -0.23 2.34 -0.46; O 1.17 -0.17 2.13; O 0.36 -2.59 -0.12; O 2.67 -0.29 -0.50; O -1.95 0.21 1.97; O -2.42 -2.15 0.12; In 3.10 0.25 1.46; O -3.43 0.43 -0.38", "H's_wavenumbers_cm⁻¹": [1386, 1015, 750], "highest_filled_Kohn–Sham_level_with_over_8%_on_H,_where_near_or_over_the_valence_edge_eV": {"r²SCAN": -0.76, "HSE06": -1.65, "DD-PBE0": -2.42, "HISS": -2.42, "HSE06, relaxed": -1.68}, "formation_energy_eV": {"r²SCAN": 1.61, "HSE06": 1.51, "DD-PBE0": 1.17, "HISS": 1.26, "HSE06, relaxed": 1.45}, "of_which_the_images'_correction_in_r²SCAN_eV": 0.1, "a_lower_form_one_hop_away": {"hop": "H moves among the metals", "barrier_in_r²SCAN_eV": 0.41, "formation_energy_eV": {"r²SCAN": 1.26, "HSE06": 1.18, "DD-PBE0": 0.84, "HISS": 0.92, "HSE06, relaxed": 1.15}}, "to_add_for_a_free_energy_eV": {"for its H, against 0.05 bar of H₂": {"100 °C": 0.31}}}, {"charge": "−1", "searched_as": "a hydroxyl beside two trapped electrons", "starting_structures": "97, of which 65 gave electrons to the conduction band and 19 went to another place or bonding", "hydrogen_is": "a hydroxyl", "hydrogen": [{"nearest_O_Å": 0.985, "next_O_Å": 1.7, "between_those_O_Å": 2.64, "nearest_O's_metals": "Ga at 1.89 Å (5 O), Zn at 1.95 Å (4 O)", "Bader_charge_e": 0.61}], "trapped_electrons": {"of_the_highest_filled_level": "In with 3 O has 18% (and gains 0.55 e), In with 4 O has 17% (and gains 0.55 e)", "closest_of_those_metals": "In–In at 2.74 Å, against 4.03 in the perfect film"}, "from_the_chosen_site_Å": 3.21, "film's_change": {"furthest_move": "In by 2.09 Å", "move_over_0.5_Å": "1 In, 2 O and 1 Zn", "bonds_broken": "3 In–O"}, "atoms_within_3.5_Å_xyz": "H 0.00 0.00 0.00; O -0.73 0.47 -0.47; O 1.58 -0.41 0.47; Zn -0.17 0.62 -2.34; Zn 2.04 1.29 -0.43; Ga -2.51 0.02 -0.02; In -0.54 -1.53 2.31; O -2.18 -0.38 1.80; Ga 2.03 0.30 2.15; O 1.28 1.84 -2.03; O 1.59 2.03 1.63; O -1.20 -2.67 -1.47; O -2.69 -0.28 -2.04; O 0.85 -0.38 3.35; O 1.02 -2.89 1.65", "H's_wavenumbers_cm⁻¹": [3260, 1158, 746], "trapped_electrons'_Kohn–Sham_level_eV": {"r²SCAN": -0.53, "HSE06": -1.18, "DD-PBE0": -1.92, "HISS": -1.76, "HSE06, relaxed": -1.3}, "formation_energy_eV": {"r²SCAN": 0.89, "HSE06": 0.61, "DD-PBE0": 0.28, "HISS": 0.32, "HSE06, relaxed": 0.56}, "of_which_the_images'_correction_in_r²SCAN_eV": 0.11, "to_add_for_a_free_energy_eV": {"for its H, against 0.05 bar of H₂": {"100 °C": 0.44}}, "relaxed_at_+1,_in_r²SCAN_at_the_lower_cutoff": {"over_the_form_given_at_+1_eV": 0.66, "film's_furthest_atom_from_its_first_place_Å": 2.37}}], "level_(+1/−1)_from_the_conduction_edge_eV": {"r²SCAN": 0.91, "HSE06": 0.66, "DD-PBE0": 0.33, "HISS": 0.39, "HSE06, relaxed": 0.64}, "that_level_with_each_form_at_−1_eV": {"searched as H⁻ on metal": {"r²SCAN": 1.27, "HSE06": 1.11, "DD-PBE0": 0.78, "HISS": 0.86, "HSE06, relaxed": 1.08}, "searched as a hydroxyl beside two trapped electrons": {"r²SCAN": 0.91, "HSE06": 0.66, "DD-PBE0": 0.33, "HISS": 0.39, "HSE06, relaxed": 0.64}}, "that_level_with_the_lower_forms_one_hop_away_eV": {"r²SCAN": 0.91, "HSE06": 0.66, "DD-PBE0": 0.33, "HISS": 0.39, "HSE06, relaxed": 0.64}, "stable_charge_at_the_conduction_edge,_before_any_hop": {"r²SCAN": "+1", "HSE06": "+1", "DD-PBE0": "+1", "HISS": "+1", "HSE06, relaxed": "+1"}, "those_methods_agree_on_it": true, "notes": ["At charge +1, the film doesn't go back once the defect is undone, but in r²SCAN stays 0.14 eV over where it began.", "In the first form at −1, the film doesn't go back once the defect is undone, but in r²SCAN stays 0.17 eV over where it began.", "In the second form at −1, the film doesn't go back once the defect is undone, but in r²SCAN stays 1.07 eV over where it began."], "note_on_the_runs": "A run of rough relaxations has up to four, with the time of all and the steps of the longest.", "run_times": ["rough r²SCAN relaxations of a search, in our DFT code, 30 runs (162 to 163 atoms): 36 to 387 s each on 8 vCPUs (AMD EPYC).", "relaxations with a learned potential, and not DFT, 2 runs (163 atoms): 6 to 7 s each on one shared H100.", "rough r²SCAN relaxations of a search, in our DFT code, 30 runs (162 to 163 atoms): 145 to 2,147 s each on 4 vCPUs (AMD EPYC, Intel Xeon).", "r²SCAN relaxation and single point, in our DFT code, 7 runs (162 to 163 atoms): 175 to 1,463 s each on 8 vCPUs (AMD EPYC, Intel Xeon).", "single points in HSE06, DD-PBE0, HISS, with the search for lower states, in our DFT code, 3 runs (163 atoms): 40 to 51 s each on one H100.", "HSE06 relaxation and single point, in our DFT code, 3 runs (163 atoms): 25 to 27 s each on one H100.", "r²SCAN force constants by finite differences, in our DFT code, 3 runs (163 atoms): 360 to 758 s each on 8 vCPUs (AMD EPYC, Intel Xeon).", "the molecule H₂ in each method, in our DFT code (2 atoms): 46 s on one H200.", "single points in HSE06, DD-PBE0, HISS, with the search for lower states, in our DFT code (162 atoms): 1,589 s on 16 vCPUs (Intel Xeon).", "HSE06 relaxation and single point, in our DFT code (162 atoms): 527 s on 16 vCPUs (Intel Xeon).", "single points in r²SCAN, HSE06, DD-PBE0, HISS, with the search for lower states, in our DFT code (162 atoms): 7,338 s on 32 vCPUs (Intel Xeon).", "single points in HSE06, with the search for lower states, in our DFT code (162 atoms): 39 s on one H100."]}